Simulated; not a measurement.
{"formula": "Ce15B8N25", "space_group": "R-3c", "property": "a calculation that gave no result", "of": "relaxed structure and ground state", "method": {"name": "vdW-DF3-opt2", "program": "VASP 6.6.1", "in_general": "The crystal is relaxed with density functional theory in VASP, a plane-wave PAW code, using vdW-DF3-opt2, a nonlocal van der Waals functional, with spin. DFT starts from a learned potential's guess (PET-MAD or PET-OMat) where that lies near the starting structure, and from the starting structure too where the guess goes far. A few collinear magnetic orders are tried wherever a moment survives, and the relaxation keeps the starting symmetry unless such an order lowers it. All this is at 0 K, for perfectly ordered crystals, without zero-point energy, spin–orbit coupling or a Hubbard U. VASP gives the energies, forces and stresses, and our own optimiser moves the atoms and the cell, with the stress corrected for the finite cutoff."}, "notes": ["Its times may leave out other runs that it had begun."], "structure": {"relaxed_in": null, "starting_structure": "a measured one from the Crystallography Open Database", "before_relaxation": {"space_group": "R-3c", "cell": {"a": 14.5, "c": 21.155}, "sites": [["Ce", "18e", 0.1494, 0, 0.25], ["Ce", "36f", 0.0018, 0.2597, 0.8373], ["Ce", "36f", 0.0161, 0.158, 0.0719], ["B", "12c", 0, 0, 0.165], ["B", "36f", 0.029, 0.469, 0.626], ["N", "6b", 0, 0, 0], ["N", "36f", 0.003, 0.207, 0.957], ["N", "36f", 0.0077, 0.4833, 0.4203], ["N", "36f", 0.0147, 0.1063, 0.8333], ["N", "36f", 0.044, 0.453, 0.821]]}}, "notes_on_the_results": {"notes": ["It was stopped before it finished."]}, "run_times": {"this_calculation": ["The learned potential PET-MAD, first guess at the structure, which DFT may not use (96 atoms): 20 s on 4 vCPUs (AMD EPYC).", "VASP, vdW-DF3-opt2 single point (96 atoms, 4 k-points, spin-polarised, light settings): 3.3 h on 32 vCPUs (AMD EPYC).", "The learned potential PET-OMat, finite-difference Hessian to precondition DFT's relaxation (96 atoms): 22 s on 4 vCPUs (AMD EPYC).", "VASP, vdW-DF3-opt2 relaxation, unfinished (96 atoms, 3×3×3 k-mesh, spin-polarised): 5.0 h on 32 vCPUs (AMD EPYC).", "Together these used 266 vCPU-hours."]}}